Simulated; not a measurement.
{"formula": "Rb2PrCl5", "space_group": "Pnma", "property": "lattice thermal conductivity", "of": {"temperature_K": 300}, "method": {"name": "the phonons' Boltzmann equation with three-phonon, four-phonon and isotope scattering, and wave-like tunnelling between branches, on forces from r²SCAN+rVV10", "program": "Our DFT code, phono3py 4.13 and FourPhonon 1.3, with our own scripts for the force constants", "known_error": "In our test of r²SCAN near 300 K on 7 crystals with such strongly damped phonons, it was typically a factor of 1.4 from the measured value, and mostly too low."}, "notes": ["The crystal is taken as perfectly ordered, and any mixing of its elements on one kind of site, as in a solid solution, would usually lower the conductivity, and greatly if their masses differ widely.", "The conductivity is a mean over directions, for the perfect lattice as it is at 0 K, whether or not that survives to this temperature.", "The force constants were fitted to the forces in 46 randomly displaced supercells, with Born charges found by perturbation theory in our DFT code with r²SCAN.", "The strongest bonds set the cubic forces' share, which says little of a loosely held atom.", "The carriers' medians are weighted by the heat that each mode carries, and that of the free path needn't be the product of the other two. These medians follow whichever modes still carry the heat, so more scattering can raise them.", "Branches are counted from the lowest at each wavevector.", "The phonons' mesh has 175 wavevectors, and a listed mode's share of the heat is that of all its equivalent wavevectors together. The modes nearest Γ also stand for the longer waves that the mesh misses, so their shares, and those of the lowest frequencies, depend on the mesh.", "Tunnelling between branches is in the conductivity, and is left out of the shares of the heat and of the medians.", "The 4f levels of Pr, which scatter phonons and hold heat in a real crystal, are left out.", "An element's sites are numbered in the order in which the structure lists them.", "Wavevectors q are in the reciprocal axes of the conventional cell.", "Our tests of these vibrations against measurement had no crystal with a partly filled 4f shell in the core.", "The remaining notes are on the crystal's structure and ground state.", "Pr is calculated as trivalent, with its 4f electrons held in the core, so their moment and levels are left out. Its PAW file is pslibrary's, regenerated with an added f projector that was set by agreement with VASP.", "The gap in r²SCAN+rVV10 is usually too narrow, but the 4f levels that are left out, above all Pr's and Tb's, can really lie inside a wide gap, and make the real one narrower still."], "caution": "Some of these results are doubtful; see the notes after them.", "values": {"conductivity_W_per_m_K": 0.71, "conductivity_by_axis_W_per_m_K": {"a": 0.57, "b": 0.96, "c": 0.61}, "isotopically_pure_conductivity_W_per_m_K": 0.72, "conductivity_in_100_nm_grains_W_per_m_K": 0.62, "conductivity_by_axis_within_one_100_nm_grain_W_per_m_K": {"a": 0.48, "b": 0.85, "c": 0.52}, "frequency_below_which_heat_is_carried_in_100_nm_grains_cm-1": {"50%": 32, "90%": 93}, "percent_of_heat_by_the_lowest_three_branches_in_100_nm_grains": 59, "lattice_thermal_diffusivity_mm2_per_s": 0.52, "isochoric_heat_capacity_MJ_per_m3_K": 1.36, "heat_carriers": {"median_free_path_nm": 11, "median_speed_km_per_s": 1.6, "median_lifetime_ps": 6.3, "percent_of_heat_capacity_that_carries_half_the_heat": 0.82}, "frequency_below_which_heat_is_carried_cm-1": {"50%": 29, "90%": 80}, "percent_of_heat_by_frequency_cm-1": {"0 to 20": 30, "20 to 40": 41, "40 to 60": 13, "60 to 80": 6, "80 to 100": 3, "100 to 120": 2, "over 120": 5}, "percent_of_heat_by_branch": {"1": 25, "2": 19, "3": 21, "4": 5, "5": 4, "6": 3, "7 to 96": 23}, "modes_that_carry_the_most_heat": [{"branch": 3, "at": "q = (0, 1/5, 0)", "equivalent_wavevectors": 2, "frequency_cm-1": 27, "speed_km_per_s": 3.5, "lifetime_ps": 15, "percent_of_heat": 4.1}, {"branch": 3, "at": "q = (0, 0, 1/7)", "equivalent_wavevectors": 2, "frequency_cm-1": 18, "speed_km_per_s": 3.0, "lifetime_ps": 21, "percent_of_heat": 3.1}, {"branch": 3, "at": "q = (1/5, 0, 0)", "equivalent_wavevectors": 2, "frequency_cm-1": 15, "speed_km_per_s": 2.8, "lifetime_ps": 27, "percent_of_heat": 2.8}, {"branch": 3, "at": "q = (1/5, 1/5, 0)", "equivalent_wavevectors": 4, "frequency_cm-1": 32, "speed_km_per_s": 3.3, "lifetime_ps": 7.1, "percent_of_heat": 2.7}, {"branch": 1, "at": "q = (1/5, 1/5, 1/7)", "equivalent_wavevectors": 8, "frequency_cm-1": 17, "speed_km_per_s": 1.5, "lifetime_ps": 20, "percent_of_heat": 2.6}, {"branch": 3, "at": "q = (1/5, 0, 1/7)", "equivalent_wavevectors": 4, "frequency_cm-1": 22, "speed_km_per_s": 2.7, "lifetime_ps": 13, "percent_of_heat": 2.6}, {"branch": 1, "at": "q = (1/5, 0, 0)", "equivalent_wavevectors": 2, "frequency_cm-1": 8, "speed_km_per_s": 1.5, "lifetime_ps": 74, "percent_of_heat": 2.4}, {"branch": 1, "at": "q = (0, 1/5, 1/7)", "equivalent_wavevectors": 4, "frequency_cm-1": 17, "speed_km_per_s": 1.8, "lifetime_ps": 21, "percent_of_heat": 2.3}], "heat_capacity_weighted_anharmonic_linewidth_percent_of_frequency": 4.4, "cubic_forces_at_classical_thermal_displacements_percent_of_harmonic": 26, "four_phonon_percent_of_heat_carrying_phonons_scattering": 13, "tunnelling_percent_of_conductivity": 27}, "structure": {"cell": {"a": 12.927, "b": 8.947, "c": 8.111}, "sites": [["Rb", "8d", 0.1705, 0.0076, 0.0613], ["Pr", "4c", 0.0065, 0.25, 0.5749], ["Cl", "4c", 0.0081, 0.25, 0.9198], ["Cl", "4c", 0.183, 0.25, 0.3796], ["Cl", "4c", 0.2962, 0.25, 0.8438], ["Cl", "8d", 0.0723, 0.5438, 0.6686]], "relaxed_in": "r²SCAN+rVV10", "starting_structure": "a calculated one from the Materials Project"}, "ground_state": {"method": "r²SCAN+rVV10", "program": "our DFT code", "energy_above_hull_meV_per_atom": 0, "magnetic_order_without_4f_moments": "none"}, "notes_on_the_results": {"notes": ["The conductivity would be 12% higher without four-phonon scattering, and unchanged in the relaxation-time approximation.", "Our own correction for the longest sound waves, which phono3py's mesh samples poorly, gives 12% of the conductivity.", "The grains' walls are taken to scatter every phonon. The conductivity in grains includes 0.20 W/(m K) of tunnelling, which was calculated again with the walls' scattering added to the modes' widths. The values by axis within one grain include tunnelling.", "Tunnelling isn't calculated again for the mean values without four-phonon scattering and with one isotope of each element, but is held at 0.20 W/(m K).", "By the fitted force constants, the lowest optical mode at Γ is 36 cm⁻¹, with 68% of its kinetic energy on Rb and 31% on Cl (16% on Cl2 and 10% on Cl4); and the lowest mode of the waves that double the cell, at q = (1/2, 0, 0), is 19 cm⁻¹, moving the atoms mostly along c, with 38% of its kinetic energy on Rb, 34% on Cl (15% on Cl4) and 27% on Pr. Under 40 cm⁻¹ the fit can be off by tens of cm⁻¹, and can hide a weak instability. A mode can be low because its atoms are heavy, so these shares needn't show which atom is held most loosely.", "At 300 K its phonons are strongly damped. Heat then also shifts their frequencies, which is left out, and can change the value by a third or more.", "A separate calculation of its harmonic spectrum, by frozen waves, found no imaginary mode at its own wavevectors."]}, "run_times": {"this_property": ["Drawing of randomly displaced supercells: 2 s on 4 vCPUs (AMD EPYC).", "Our DFT code, r²SCAN+rVV10 single point, 50 runs: from 7 s (96 atoms, 1 k-point) to 49 s (160 atoms, 2 k-points) on 16 vCPUs (AMD EPYC), summing to 19 min.", "Our DFT code, r²SCAN DFPT permittivity and Born charges with their ground state (32 atoms, 12 k-points, 48-point k-mesh for the field's response in a reduced basis): 6.1 min on 16 vCPUs (AMD EPYC).", "phono3py and FourPhonon, phonon Boltzmann transport with three-phonon scattering and randomly sampled four-phonon processes, after a fit of force constants to given forces (32 atoms, 175 three-phonon q-points): 8.9 min on 16 vCPUs (AMD EPYC).", "Together these used 9.2 vCPU-hours."]}}